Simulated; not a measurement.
{"formula": "Li2B3O4F3", "space_group": "P2_12_12_1", "property": "refractive index and optical absorption", "method": {"name": "r²SCAN by independent particles, moved to HSE06's gap, without excitons, local fields, phonons or spin–orbit coupling", "program": "dft", "known_error": "In our tests on 54 crystals with direct gaps over 1.2 eV, it missed the refractive index measured below the gap by 3% on average, while Abbe numbers were about a quarter too high, and absorption near the edge was often only half the measured."}, "notes": ["The onsets share the error of HSE06's gap. In our tests on 19 crystals other than halides to which it gave over 6 eV, HSE06 missed the measured gap, mostly an edge of absorption, by 0.65 eV on average, and was usually too narrow.", "The remaining notes are on the crystal's structure and ground state.", "The gap in r²SCAN is typically 20 to 30% too narrow, by our tests."], "structure": {"cell": {"a": 4.848, "b": 8.741, "c": 12.287}, "sites": [["Li", "4a", 0.0856, 0.1457, 0.1031], ["Li", "4a", 0.1697, 0.208, 0.5706], ["B", "4a", 0.0181, 0.921, 0.2689], ["B", "4a", 0.0877, 0.1809, 0.3401], ["B", "4a", 0.0934, 0.4684, 0.0381], ["O", "4a", 0.0296, 0.626, 0.0582], ["O", "4a", 0.0441, 0.3662, 0.1293], ["O", "4a", 0.0445, 0.8271, 0.1812], ["O", "4a", 0.0584, 0.0736, 0.2511], ["F", "4a", 0.0651, 0.9163, 0.5537], ["F", "4a", 0.126, 0.5477, 0.5046], ["F", "4a", 0.1208, 0.7915, 0.854]], "relaxed_in": "r²SCAN", "starting_structure": "a calculated one from the Materials Project"}, "values": {"refractive_index_at_long_wavelengths": 1.42, "electronic_permittivity": 2.02, "refractive_index_at_589_nm": 1.43, "refractive_index_at_589_nm_by_polarisation": {"along a": 1.4, "along b": 1.44, "along c": 1.44}, "birefringence_at_long_wavelengths": 0.045, "birefringence_at_589_nm": 0.047, "abbe_number": 110, "onset_of_direct_absorption_at_1_per_μm_eV": 9.28, "onset_above_band_gap_eV": 0.8, "onset_of_direct_absorption_at_10_per_μm_eV": 9.88, "direct_absorption_at_589_nm_per_μm": 0, "efficiency_of_an_ideal_solar_cell_0.5_μm_thick_by_direct_absorption_percent": 0.0}, "ground_state": {"method": "r²SCAN", "program": "dft", "energy_above_hull_meV_per_atom": 0, "magnetic_order": "none"}, "notes_on_the_results": {"notes": ["Every transition is moved up by 1.22 eV, which makes the least direct gap 8.51 eV, as in HSE06. The band gap in HSE06 is 8.48 eV, and without phonons nothing is absorbed between the two.", "The transition across r²SCAN's least direct gap, at Γ, is weak: its Kane energy 2|p|²/m is 0.06 eV, as a mean over polarisations (0.00 along a, 0.00 along b and 0.17 along c). That is summed over the 2 transitions within about 0.03 eV of the lowest. The first transition at that point whose mean Kane energy is 1 eV or more lies 2.06 eV higher.", "Direct absorption that is under 1 per μm, but can still matter in a thick piece, begins at the least direct gap of 8.51 eV.", "Some polarisation reaches 1 per μm at 9.26 eV, and at 9.49 eV all of them do, a spread of 0.24 eV. By axis, it is first reached at 9.49 eV along a, 9.30 eV along b and 9.26 eV along c.", "Up to 16 eV, the mean ε₂, smoothed, has peaks of 1.8 at 10.6 eV and 1.3 at 11.1 eV."]}, "run_times": {"this_property": ["HSE06 single point with band energies (48 atoms, 18 k-points, bands at 7 k-points): 98 s on 16 vCPUs (AMD EPYC).", "r²SCAN single point with independent-particle optics, 2 runs (48 atoms, 36 k-points): 31 s (1 k-point for the optics, 94 empty bands) and 4.6 min (138 empty bands) on 16 vCPUs (AMD EPYC).", "Together these used 1.8 vCPU-hours."]}}